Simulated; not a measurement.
{"formula": "Ag2HgSnTe2Se2", "space_group": "C2", "property": "Seebeck coefficient against doping and temperature", "of": {"carriers": "holes"}, "method": {"name": "Boltzmann equation at a constant relaxation time, on HSE06's bands with spin–orbit coupling, as our own script fitted them to its levels and r²SCAN's", "program": "The DFT code and BoltzTraP2 26.3.1", "known_error": "In our tests on five undoped semimetals at 300 K, it had the wrong sign in two, and missed the measured coefficients by 8 to 79 μV/K, while it gave another, Fe₂VAl, a false gap of about 1 eV. In later tests with the DFT code on ScAs and WSi₂, whose bands overlap by over 1 eV, it had the right signs, and missed their small coefficients by up to 7 μV/K. In our tests on 16 doped crystals with gaps under 1 eV in r²SCAN, it missed 66 measured coefficients by 20 μV/K in the median, and nine in ten by under 70."}, "notes": ["BoltzTraP2 interpolated the bands from 419 k-points that symmetry leaves distinct, and misses further points near the edges by about 3 meV.", "The undoped values hang on the gap, and the coefficient above all on the assumption that electrons and holes have the same relaxation time. At 300 K they hold only for a perfect crystal, since a real one's defects can outnumber so few carriers.", "Each mass is that of one parabolic band with as many holes and the same conductivity or Seebeck coefficient. Those are of the holes alone, and count the undoped crystal's own among them.", "The values without an axis are for grains of all orientations side by side. In so low a symmetry the axes are the conductivity's principal ones, which are found anew at each doping and temperature.", "While one sign of carrier conducts, the coefficient depends on how the relaxation time changes with energy, and not on its length. The second set of values has scattering in proportion to the density of states, which in doped crystals missed measurements by more, nearly always falling short, and sometimes had the wrong sign.", "Doping only moves the Fermi level in the static crystal's bands, which is crude at 10²¹ per cm³. Phonon drag and polarons are left out, and whether the crystal can be so doped or so heated isn't calculated.", "The remaining notes are on the crystal's structure and ground state.", "r²SCAN+rVV10 puts Cu's and Ag's filled d levels too high, so such a compound's gap is typically 0.6 to 1.1 eV too narrow, and can close.", "With spin–orbit coupling a gap in r²SCAN+rVV10 is usually too narrow, so it needn't be nearer the real one than the gap without."], "caution": "Some of these results are doubtful; see the notes after them.", "values": {"net_doping_per_cm3": [1e+18, 1e+19, 1e+20, 1e+21], "seebeck_coefficient_microvolt_per_K": {"300 K": [424, 244, 110, 43], "600 K": [144, 357, 192, 83], "900 K": [-107, 257, 253, 116]}, "seebeck_coefficient_with_scattering_by_density_of_states_microvolt_per_K": {"300 K": [295, 134, 55, 2], "600 K": [-331, 93, 106, 14], "900 K": [-191, -240, 86, 32]}, "seebeck_coefficient_by_axis_microvolt_per_K": {"best conducting": {"300 K": [413, 234, 107, 47], "600 K": [182, 350, 185, 89], "900 K": [-102, 268, 243, 122]}, "second": {"300 K": [428, 247, 107, 37], "600 K": [133, 358, 193, 73], "900 K": [-95, 260, 258, 106]}, "third": {"300 K": [441, 257, 120, 44], "600 K": [108, 368, 200, 87], "900 K": [-126, 238, 261, 120]}}, "conductivity_over_relaxation_time_1e18_per_ohm_m_s": {"300 K": [0.054, 0.5, 4.4, 35], "600 K": [0.085, 0.45, 4.2, 34], "900 K": [0.52, 0.54, 3.9, 32]}, "conductivity_over_relaxation_time_by_axis_1e18_per_ohm_m_s": {"best conducting": {"300 K": [0.07, 0.63, 5.1, 39], "600 K": [0.094, 0.53, 4.8, 38], "900 K": [0.55, 0.59, 4.3, 36]}, "second": {"300 K": [0.055, 0.52, 4.5, 37], "600 K": [0.091, 0.46, 4.3, 36], "900 K": [0.53, 0.57, 4.1, 33]}, "third": {"300 K": [0.037, 0.36, 3.4, 30], "600 K": [0.07, 0.35, 3.4, 29], "900 K": [0.47, 0.45, 3.2, 28]}}, "undoped_seebeck_coefficient_microvolt_per_K": {"300 K": -407, "600 K": -209, "900 K": -144}, "undoped_seebeck_coefficient_with_scattering_by_density_of_states_microvolt_per_K": {"300 K": -570, "600 K": -274, "900 K": -175}, "undoped_seebeck_coefficient_by_axis_microvolt_per_K": {"best conducting": {"300 K": -425, "600 K": -210, "900 K": -139}, "second": {"300 K": -354, "600 K": -192, "900 K": -138}, "third": {"300 K": -448, "600 K": -230, "900 K": -156}}, "undoped_conductivity_over_relaxation_time_1e18_per_ohm_m_s": {"300 K": 0.0019, "600 K": 0.12, "900 K": 0.59}, "undoped_conductivity_over_relaxation_time_by_axis_1e18_per_ohm_m_s": {"best conducting": {"300 K": 0.0022, "600 K": 0.13, "900 K": 0.62}, "second": {"300 K": 0.0019, "600 K": 0.12, "900 K": 0.59}, "third": {"300 K": 0.0016, "600 K": 0.11, "900 K": 0.54}}, "undoped_carriers_of_each_sign_per_cm3": {"300 K": 4800000000000000.0, "600 K": 3.5e+17, "900 K": 2.1e+18}, "fermi_level_below_the_valence_band_top_eV": {"300 K": [-0.05, 0.01, 0.11, 0.35], "600 K": [-0.18, -0.06, 0.08, 0.34], "900 K": [-0.27, -0.16, 0.03, 0.31]}, "conductivity_mass_in_electron_masses": {"300 K": [0.52, 0.56, 0.65, 0.8], "600 K": [0.63, 0.64, 0.68, 0.82], "900 K": [0.7, 0.7, 0.73, 0.87]}, "seebeck_mass_in_electron_masses": {"300 K": [0.58, 0.65, 0.87, 1.4], "600 K": [0.84, 0.86, 0.97, 1.4], "900 K": [1.0, 1.0, 1.1, 1.4]}, "highest_power_factor_over_relaxation_time_1e10_W_per_m_K2_s": {"300 K": 6.4, "600 K": 23, "900 K": 43}, "doping_at_that_power_factor_per_cm3": {"300 K": 1e+21, "600 K": 1e+21, "900 K": 1e+21}, "seebeck_coefficient_at_that_power_factor_microvolt_per_K": {"300 K": 43, "600 K": 83, "900 K": 116}, "with_a_coefficient_of_at_least_100_microvolt_per_K": {"highest_power_factor_over_relaxation_time_1e10_W_per_m_K2_s": {"300 K": 5.4, "600 K": 21}, "doping_at_that_power_factor_per_cm3": {"300 K": 1e+20, "600 K": 6e+20}, "seebeck_coefficient_at_that_power_factor_microvolt_per_K": {"300 K": 100, "600 K": 101}}, "gap_of_these_bands_eV": 0.32}, "structure": {"cell": {"a": 13.912, "b": 6.209, "c": 6.188, "beta": 115.49}, "sites": [["Ag", "4c", 0.248, 0, 0.2865], ["Hg", "2a", 0, 0.5561, 0], ["Sn", "2b", 0, 0.0571, 0.5], ["Te", "4c", 0.1367, 0.7865, 0.861], ["Se", "4c", 0.1193, 0.2726, 0.3583]], "relaxed_in": "r²SCAN+rVV10", "starting_structure": "a calculated one from the Open Quantum Materials Database"}, "ground_state": {"method": "r²SCAN+rVV10", "program": "dft", "energy_above_hull_meV_per_atom": 39, "magnetic_order": "none"}, "notes_on_the_results": {"notes": ["The bands are r²SCAN's, corrected by a fit to HSE06's own levels at 49 k-points. Near the edges the fit misses a point that is left out of it by about 12 meV, on average.", "The bands have a gap of 0.32 eV, against a gap of 0.04 eV in r²SCAN with spin–orbit coupling. HSE06 was made self-consistent on a thin k-mesh, which can widen a narrow gap by about 0.05 eV.", "Within 0.3 eV of their top, the valence bands have maxima at a point near k = (0, 0, 0.03) (one valley, with one spin) and at Γ (one valley, 0.09 eV lower). Here k is in the reciprocal axes of the conventional cell. Near the valence band's top the fit misses one of HSE06's own levels by 34 meV, so a valley there may be only the fit's, and the holes' masses and coefficients may be well off. Valleys with a barrier of under 15 meV between them count as one. Where the coupling parts the spins, a valley that is named for a point may lie beside it.", "The undoped crystal's own electrons and holes change the coefficient by 10 μV/K or more up to 10¹⁸ per cm³ at 600 K and up to 10¹⁹ at 900 K, and the second set's often at heavier doping and lower temperature too. Those values, of which some even have their sign reversed, hang on the gap, and on giving electrons and holes the same relaxation time.", "The highest power factor is sought among the dopings of 10¹⁷ to 10²¹ per cm³ that give the coefficient the carriers' own sign, and leave the Fermi level within 0.5 eV of the gap. At 300, 600 and 900 K it is still rising at one of those limits. At 300 and 600 K its coefficient is under 100 μV/K in size, so the carriers' own conduction of heat would leave a poor thermoelectric.", "The remaining notes are on the crystal's structure and ground state.", "The crystal's relaxation moved far from the starting structure."]}, "run_times": {"this_property": ["r²SCAN single point, 2 runs (8 atoms): 8 s (36 k-points) and 21 s (144 k-points) on 4 vCPUs (AMD EPYC).", "r²SCAN single point with band energies (8 atoms, 96 k-points, bands at 141 k-points): 19 s on 16 vCPUs (AMD EPYC).", "r²SCAN single point with band energies, 2 runs (8 atoms, 96 k-points, bands at 5 k-points): 23 to 25 s each on 4 vCPUs (AMD EPYC).", "r²SCAN+SOC single point with band energies, 10 runs (8 atoms, 75 k-points): from 20 s (bands at 7 k-points) to 62 s (bands at 78 k-points) on 16 vCPUs (AMD EPYC), summing to 7.1 min.", "Gaussian-process model of a hybrid's correction to the bands, 4 runs: 2 s each on 4 vCPUs (AMD EPYC), summing to 8 s.", "HSE06+SOC single point with band energies, 3 runs (8 atoms, 16 k-points, light settings): from 3.8 min (bands at 12 k-points) to 5.6 min (bands at 18 k-points) on 16 vCPUs (AMD EPYC), summing to 14 min.", "BoltzTraP2, band interpolation and Boltzmann transport (8 atoms, 8 bands, 419 irreducible k-points): 15 s on 4 vCPUs (AMD EPYC).", "BoltzTraP2, band interpolation and search for valleys (8 atoms, 8 bands, 419 irreducible k-points): 13 s on 4 vCPUs (AMD EPYC).", "Together these used 5.7 vCPU-hours."]}}